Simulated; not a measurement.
{"formula": "Ni2IrSi", "space_group": "Fmmm", "property": "plasma frequency and Fermi velocity", "method": {"name": "r²SCAN", "program": "The DFT code and BoltzTraP2 26.3.1", "known_error": "In our tests on 28 metals, its plasma frequencies missed the measured ones by 13% in the median and were mostly too high, most of all in the magnets Fe and FeSn, at 1.7 and 2.6 times the measured."}, "notes": ["BoltzTraP2 interpolated the bands from 2471 irreducible k-points. The sums over the Fermi surface are at 300 K, without spin–orbit coupling. The plasma frequency is Drude's, unscreened. All electrons are taken to have one mean free path λ, which isn't calculated. Correlations that make electrons heavier are left out.", "These are the figures of the magnetic order that is given, and can change much with that order."], "caution": "The crystal's structure or ground state is in some doubt; see the notes after the results.", "values": {"plasma_frequency_eV": 2.86, "rms_fermi_velocity_1e5_m_per_s": 2.59, "resistivity_times_mean_free_path_1e-16_ohm_m2": 17.5, "lowest_plasma_frequency_eV": 2.62, "highest_plasma_frequency_eV": 2.98, "resistivity_times_mean_free_path_along_best_axis_1e-16_ohm_m2": 16.8, "resistivity_times_mean_free_path_along_worst_axis_1e-16_ohm_m2": 19.0, "spin_polarisation_of_current_percent": 41}, "structure": {"cell": {"a": 6.801, "b": 7.263, "c": 7.555}, "sites": [["Ni", "8f", 0.25, 0.25, 0.25], ["Ni", "8i", 0, 0, 0.2169], ["Ir", "8g", 0.2936, 0, 0], ["Si", "8h", 0, 0.2273, 0]], "relaxed_in": "r²SCAN", "starting_structure": "a calculated one from the Alexandria database"}, "ground_state": {"method": "r²SCAN", "program": "dft", "energy_above_hull_meV_per_atom": 19, "magnetic_order": "ferromagnetic", "kind_of_order_is_decided_in_this_method": false}, "notes_on_the_results": {"notes": ["The plasma frequency is 2.98 eV along b, 2.96 along a and 2.62 along c, with a root mean square of 2.86.", "The resistivity times λ is 16.8 × 10⁻¹⁶ Ω m² along b, 16.9 along a and 19.0 along c, with a harmonic mean of 17.5.", "The mean plasma frequency is 2.40 eV for the majority spin and 1.55 eV for the minority spin, which add in squares. In these sums the two spins have 0.26 and 0.29 states per eV and atom, with root-mean-square velocities of 3.16 and 1.93 × 10⁵ m/s. With one relaxation time, the current's spin polarisation is 41%, in favour of the majority spin.", "The remaining notes are on the crystal's structure and ground state.", "The magnetic order is undecided, since the lowest states are too close to rank with confidence. DFT often gives a metal weak moments that the real one lacks, so this one's may not be real."]}, "run_times": {"this_property": ["r²SCAN single point with band energies, 11 runs (8 atoms, 10×10×10 k-mesh, spin-polarised): from 17 s (bands at 618 k-points) to 28 s (bands at 320 k-points) on 16 vCPUs (AMD EPYC), summing to 4.1 min.", "BoltzTraP2, band interpolation and Boltzmann transport, 4 runs (8 atoms, 9 bands): from 6 s (140 irreducible k-points) to 47 s (2,471 irreducible k-points) on 4 vCPUs (AMD EPYC), summing to 73 s.", "Together these used 71 vCPU-minutes."]}}